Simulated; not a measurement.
{"formula": "Nb9MoO25", "space_group": "C2", "property": "magnetic ground state among collinear orders", "method": {"name": "r²SCAN+U (U = 2.7 eV on Mo)", "program": "dft", "known_error": "On oxides and halides with a U in our tests, it told rightly whether a magnet has a net moment or is an antiferromagnet in 158 of 184, missed measured ordered moments by 0.3 μB on average, and gave an order to 10 of 11 that really have none. Its competing phases and elements may have used any of our builds. Put on one zero, their energies agreed within 0.13 meV per atom in nine of ten, but about one magnetic run in fifty ended in another state."}, "notes": ["The moments are spins alone, and a site's is that within a sphere whose radius is about 0.4 of its atom's shortest bond.", "A label such as Nb1 counts that element's sites, in the structure's order.", "The polarisation is averaged over about 0.1 eV."], "caution": "Some of these results are doubtful; see the notes after them.", "structure": {"cell": {"a": 22.481, "b": 3.821, "c": 15.897, "beta": 135}, "sites": [["Nb", "2a", 0, 0, 0], ["Nb", "4c", 0.0971, 0.9725, 0.3181], ["Nb", "4c", 0.124, 0.9639, 0.807], ["Nb", "4c", 0.183, 0.476, 0.559], ["Nb", "4c", 0.2209, 0.9678, 0.1238], ["Mo", "2b", 0, 0.2199, 0.5], ["O", "2a", 0, 0.479, 0], ["O", "4c", 0.0154, 0.9693, 0.7365], ["O", "4c", 0.0498, 0.9753, 0.1672], ["O", "4c", 0.0568, 0.4707, 0.4827], ["O", "4c", 0.074, 0.9693, 0.6308], ["O", "4c", 0.1112, 0.472, 0.3634], ["O", "4c", 0.1173, 0.9722, 0.0675], ["O", "4c", 0.1484, 0.4675, 0.8072], ["O", "4c", 0.1588, 0.9724, 0.5104], ["O", "4c", 0.1768, 0.9683, 0.9636], ["O", "4c", 0.2132, 0.9711, 0.39], ["O", "4c", 0.2211, 0.4701, 0.7057], ["O", "4c", 0.2478, 0.9681, 0.859]], "relaxed_in": "r²SCAN+U (U = 2.7 eV on Mo)", "starting_structure": "a guess, made by putting other elements into another crystal's structure, and relaxing or resizing it with learned potentials"}, "values": {"magnetic_order": "ferromagnetic", "kind_of_order_is_decided_in_this_method": false, "net_moment_μB_per_formula_unit": 0.93, "magnetisation_T": 0.022, "site_moments_μB": {"Nb1": 0.12, "Nb2": 0.05, "Nb5": 0.05}, "spin_polarisation_at_fermi_level_percent": 73, "list_of_orders": [{"order": "parallel spins", "energy_meV_per_magnetic_atom": 0}, {"order": "no moments", "energy_meV_per_magnetic_atom": 57}]}, "ground_state": {"method": "r²SCAN+U", "program": "dft", "energy_above_hull_meV_per_atom": 15}, "notes_on_the_results": {"notes": ["A rougher run with slight opposed spins ended close enough in energy to parallel spins that those may not be the lowest, so the kind of order isn't decided.", "By their coarse meshes of k-points, the list's energies can be several meV off.", "The pairs that O bridges at over 140° are Nb–O–Nb at 3.82 Å (180°).", "This is the lowest state found from 11 collinear starts. The list's distances and energies, per magnetic atom, are from rougher runs with fewer k-points, on the structure relaxed from parallel spins. With the two compared states relaxed and with the full k-points, the best other state lies 46 meV per magnetic atom higher. Most of the moment lies outside the spheres of the atoms that count as magnetic, so these energies aren't couplings between those atoms' spins. One rougher run, whose opposed spins are slight within the atomic spheres, ended 5.2 meV per magnetic atom above parallel spins, and isn't counted among the other states. So parallel spins may lead by less or not at all. The atoms that count as magnetic here are 1/9 of the Nb.", "The ground state's Fermi level lies about 0.2 eV above a gap of about 2.7 eV, with 1 electron between them for every 35 atoms. A functional without exact exchange, or a high symmetry, can spread out a carrier that the real crystal traps. It isn't a half-metal: the minority spin has a gap of 2.78 eV, but the Fermi level lies 0.11 eV above it.", "The crystal comes out as a metal with its U, which suits insulators: a U favours moments, and an order of charges or orbitals that would open a gap can be missed."]}}